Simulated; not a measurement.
{"formula": "Y3CP", "space_group": "Cmcm", "property": "magnetic ground state among collinear orders", "method": {"name": "r²SCAN", "program": "dft", "known_error": "On metals with no moment on V to Ni or in an f shell in our tests, it told rightly whether a magnet has a net moment or is an antiferromagnet in 4 of 7, gave moments to 7 of 18 that have no magnetic order, and made weak magnets' moments several times too large. Its competing phases and elements may have used any of our builds. Put on one zero, their energies agreed within 0.13 meV per atom in nine of ten, but about one magnetic run in fifty ended in another state."}, "notes": ["The moments are spins alone, and a site's is that within a sphere whose radius is about 0.4 of its atom's shortest bond.", "A label such as Y1 counts that element's sites, in the structure's order."], "caution": "Some of these results are doubtful; see the notes after them.", "structure": {"cell": {"a": 3.773, "b": 12.061, "c": 9.31}, "sites": [["Y", "4c", 0, 0.07, 0.25], ["Y", "8f", 0, 0.3704, 0.0603], ["C", "4a", 0, 0, 0], ["P", "4c", 0, 0.7456, 0.25]], "relaxed_in": "r²SCAN", "starting_structure": "a calculated one from the Open Quantum Materials Database"}, "values": {"magnetic_order": "antiferromagnetic", "kind_of_order_is_decided_in_this_method": true, "net_moment_μB_per_formula_unit": 0.0, "site_moments_μB": {"Y1": [0.04, -0.04], "Y2": [0.11, -0.11], "P": [0.02, -0.02]}, "list_of_orders": [{"order": "the ground state's order (spins opposed in all of the Y2–Y2 pairs at 3.33 Å and none at 3.59 Å)", "energy_meV_per_magnetic_atom": -0.7}, {"order": "parallel spins", "energy_meV_per_magnetic_atom": 0}, {"order": "spins opposed in none of the Y2–Y2 pairs at 3.33 Å, all of the Y1–Y2 pairs at 3.52 Å and none of the Y2–Y2 pairs at 3.59 Å", "energy_meV_per_magnetic_atom": 2.0}]}, "ground_state": {"method": "r²SCAN", "program": "dft", "energy_above_hull_meV_per_atom": 53}, "notes_on_the_results": {"notes": ["By their coarse meshes of k-points, the list's energies can be several meV off.", "Spins are opposed in all of the Y2–Y2 pairs at 3.32 Å and in none at 3.53 Å. Each spin is spread over several atoms or lies between them. The spin density's absolute value adds up to 1.24 μB per formula unit, and the moments within atomic spheres, without their signs, to 0.28. The state that counts as parallel spins has a net moment of 0.90 μB per formula unit, though part of that state's own spin density is opposed, so that its absolute value adds up to 1.56. DFT often gives a metal weak moments that the real one lacks, so this one's may not be real.", "This is the lowest state found from 33 collinear starts. The list's distances and energies, per magnetic atom, are from rougher runs with fewer k-points, on the structure relaxed from parallel spins. With the two compared states relaxed and with the full k-points, this state lies 5.6 meV per magnetic atom below parallel spins. Most of the moment lies outside the spheres of the atoms that count as magnetic, so these energies aren't couplings between those atoms' spins. The list leaves out the starts that lost their opposed spins, or that were compared only on other k-points, and some higher states. On the structure relaxed from parallel spins, this order lies 1.8 meV per magnetic atom below them with the full k-points, and 2.1 below them with a finer mesh. The atoms that count as magnetic here are 2/3 of the Y."]}}